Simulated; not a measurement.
{"formula": "Co2ZnGe", "space_group": "Fm-3m", "property": "Bader charges", "method": {"name": "r²SCAN, with Bader's analysis of the density", "program": "our DFT code", "known_error": "In our tests on over 100 crystals, our DFT code's and VASP's mean charges of an element differed by 0.01 e in the median, and by about 0.3 e at most, in perchlorates, where our DFT code's match a calculation with all the electrons."}, "notes": ["A Bader charge is not an oxidation state: in a salt it's usually smaller, and in an alloy it also counts how the atoms share the space.", "Our own script averages the atoms' charges, and gives any maximum of the density on a bond between two like atoms of a non-metal or metalloid to those atoms.", "Electrons between the atoms, as in an electride, count as an atom's unless the density has a maximum there.", "The remaining notes are on the crystal's structure and ground state.", "r²SCAN puts the magnetic metals Cr, Fe and Co too low in energy beside many of their compounds, so one that has been made can seem unstable, most of all where that element is among its competing phases.", "r²SCAN can give a metal moments that are too large, or that the real one lacks, and can choose the wrong order."], "caution": "The crystal's structure or ground state is in some doubt; see the notes after the results.", "structure": {"cell": {"a": 5.691}, "sites": [["Co", "8c", 0.25, 0.25, 0.25], ["Zn", "4a", 0, 0, 0], ["Ge", "4b", 0.5, 0.5, 0.5]], "relaxed_in": "r²SCAN", "starting_structure": "a calculated one from the Materials Project"}, "values": {"mean_charges_e": {"Co": -0.16, "Zn": 0.34, "Ge": -0.02}, "mean_basin_volumes_Å3": {"Co": 11.3, "Zn": 10.2, "Ge": 13.2}}, "ground_state": {"method": "r²SCAN", "program": "our DFT code", "energy_above_hull_meV_per_atom": 50, "magnetic_order": "antiferromagnetic"}, "notes_on_the_results": {"notes": ["The remaining notes are on the crystal's structure and ground state.", "In its magnetic order, a distortion strains the crystal by up to 2.1%, which is averaged out in the structure that is given."]}, "run_times": {"this_property": ["Our DFT code, r²SCAN single point with Bader charges (8 atoms, 864 k-points, spin-polarised): 43 s on 4 vCPUs (AMD EPYC)."]}}